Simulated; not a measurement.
{"formula": "SbAsSe3", "space_group": "P2_1/m", "property": "Seebeck coefficient against doping and temperature", "of": {"carriers": "holes"}, "method": {"name": "Boltzmann equation at a constant relaxation time, on r²SCAN's bands with spin–orbit coupling and without rVV10", "program": "The DFT code and BoltzTraP2 26.3.1", "known_error": "In our tests on 18 doped crystals with gaps under 1 eV in r²SCAN, it missed 76 measured coefficients by 24 μV/K in the median, and nine in ten by under 100. Our checks add no k-points between the lines that a note describes, so a value can occasionally be off by several times what they show, above all where many bands cross near an edge, as in a supercell."}, "notes": ["The undoped values hang on the gap, and the coefficient above all on the assumption that electrons and holes have the same relaxation time. At 300 K they hold only for a perfect crystal, since a real one's defects can outnumber so few carriers.", "Each mass is that of one parabolic band with as many holes and the same conductivity or Seebeck coefficient. Those are of the holes alone, and count the undoped crystal's own among them.", "The values without an axis are for grains of all orientations side by side. In so low a symmetry the axes are the conductivity's principal ones, which are found anew at each doping and temperature.", "While one sign of carrier conducts, the coefficient depends on how the relaxation time changes with energy, and not on its length. The second set of values has scattering in proportion to the density of states, which in doped crystals missed measurements by more, nearly always falling short, and sometimes had the wrong sign.", "The highest power factor is sought among the dopings of 10¹⁷ to 10²¹ per cm³ that give the coefficient the carriers' own sign, and leave the Fermi level within 0.5 eV of the gap.", "Doping only moves the Fermi level in the static crystal's bands, which is crude at 10²¹ per cm³. Phonon drag and polarons are left out, and whether the crystal can be so doped or so heated isn't calculated."], "caution": "Some of these results are doubtful; see the notes after them.", "structure": {"cell": {"a": 6.014, "b": 3.999, "c": 10.818, "beta": 87.35}, "sites": [["Sb", "2e", 0.2708, 0.25, 0.4328], ["As", "2e", 1.0042, 0.25, 0.8567], ["Se", "2e", 0.625, 0.25, 0.7427], ["Se", "2e", 0.764, 0.25, 1.0446], ["Se", "2e", 0.8611, 0.25, 0.3755]], "relaxed_in": "r²SCAN+rVV10", "starting_structure": "a calculated one from the Alexandria database"}, "values": {"net_doping_per_cm3": [1e+18, 1e+19, 1e+20, 1e+21], "seebeck_coefficient_microvolt_per_K": {"300 K": [583, 390, 198, 57], "600 K": [-10, 310, 274, 99], "900 K": [-40, 13, 247, 131]}, "seebeck_coefficient_with_scattering_by_density_of_states_microvolt_per_K": {"300 K": [481, 344, 154, 34], "600 K": [-260, -120, 212, 70], "900 K": [-159, -151, 48, 99]}, "seebeck_coefficient_by_axis_microvolt_per_K": {"best conducting": {"300 K": [580, 384, 192, 45], "600 K": [21, 363, 262, 80], "900 K": [-28, 41, 252, 108]}, "second": {"300 K": [623, 432, 243, 86], "600 K": [-87, 346, 325, 137], "900 K": [8, 66, 299, 169]}, "third": {"300 K": [552, 369, 176, 41], "600 K": [-1, 34, 246, 92], "900 K": [-121, -120, 95, 133]}}, "conductivity_over_relaxation_time_1e18_per_ohm_m_s": {"300 K": [0.044, 0.44, 4.1, 28], "600 K": [0.32, 0.44, 3.2, 25], "900 K": [1.7, 1.7, 3.1, 22]}, "conductivity_over_relaxation_time_by_axis_1e18_per_ohm_m_s": {"best conducting": {"300 K": [0.096, 0.95, 9.0, 54], "600 K": [0.51, 0.83, 6.5, 45], "900 K": [2.7, 2.7, 5.6, 38]}, "second": {"300 K": [0.019, 0.19, 2.0, 24], "600 K": [0.23, 0.29, 2.2, 24], "900 K": [1.3, 1.3, 2.6, 23]}, "third": {"300 K": [0.016, 0.16, 1.4, 6.7], "600 K": [0.22, 0.2, 0.96, 6.2], "900 K": [1.2, 1.1, 1.1, 5.7]}}, "undoped_seebeck_coefficient_microvolt_per_K": {"300 K": -140, "600 K": -63, "900 K": -45}, "undoped_seebeck_coefficient_with_scattering_by_density_of_states_microvolt_per_K": {"300 K": -544, "600 K": -261, "900 K": -160}, "undoped_seebeck_coefficient_by_axis_microvolt_per_K": {"best conducting": {"300 K": -139, "600 K": -63, "900 K": -36}, "second": {"300 K": -26, "600 K": -69, "900 K": 2}, "third": {"300 K": -279, "600 K": -57, "900 K": -121}}, "undoped_conductivity_over_relaxation_time_1e18_per_ohm_m_s": {"300 K": 0.0048, "600 K": 0.32, "900 K": 1.7}, "undoped_conductivity_over_relaxation_time_by_axis_1e18_per_ohm_m_s": {"best conducting": {"300 K": 0.0078, "600 K": 0.52, "900 K": 2.7}, "second": {"300 K": 0.0036, "600 K": 0.24, "900 K": 1.3}, "third": {"300 K": 0.003, "600 K": 0.22, "900 K": 1.2}}, "undoped_carriers_of_each_sign_per_cm3": {"300 K": 3.7e+16, "600 K": 3.7e+18, "900 K": 2.7e+19}, "fermi_level_below_the_valence_band_top_eV": {"300 K": [-0.12, -0.06, 0.01, 0.13], "600 K": [-0.22, -0.17, -0.05, 0.12], "900 K": [-0.23, -0.22, -0.12, 0.09]}, "conductivity_mass_in_electron_masses": {"300 K": [0.64, 0.65, 0.68, 1.0], "600 K": [0.84, 0.84, 0.87, 1.1], "900 K": [1.0, 1.0, 1.1, 1.3]}, "seebeck_mass_in_electron_masses": {"300 K": [2.1, 2.1, 2.0, 1.9], "600 K": [2.0, 2.0, 2.0, 1.8], "900 K": [1.9, 1.9, 1.8, 1.7]}, "highest_power_factor_over_relaxation_time_1e10_W_per_m_K2_s": {"300 K": 17, "600 K": 32, "900 K": 41}, "doping_at_that_power_factor_per_cm3": {"300 K": 2e+20, "600 K": 4e+20, "900 K": 6e+20}, "seebeck_coefficient_at_that_power_factor_microvolt_per_K": {"300 K": 158, "600 K": 171, "900 K": 171}, "gap_of_these_bands_eV": 0.33}, "ground_state": {"method": "r²SCAN+rVV10", "program": "dft", "energy_above_hull_meV_per_atom": 102, "magnetic_order": "none"}, "notes_on_the_results": {"notes": ["The undoped crystal's own electrons and holes change the coefficient by 10 μV/K or more up to 10¹⁹ per cm³ at 600 K and up to 10²⁰ at 900 K, and the second set's often at heavier doping and lower temperature too. Those values, of which some even have their sign reversed, hang on the gap, and on giving electrons and holes the same relaxation time. r²SCAN usually makes a gap too narrow. HSE06 gives these bands a gap of 0.54 eV.", "The bands have a gap of 0.33 eV, against a gap of 0.36 eV without spin–orbit coupling.", "Within 0.3 eV of their top, the valence bands have maxima at a point near k = (0.33, 0.11, −0.42) (4 valleys) and at a point near k = (0, 0.17, 0.5) (2 valleys, 0.20 eV lower). Here k is in the reciprocal axes of the conventional cell. Valleys with a barrier of under 15 meV between them count as one. Where two bands cross, the interpolation can make the crossing look like a valley.", "The sums count the calculated bands' states within 1.2 eV of the band edges, with BoltzTraP2's limit on the Fermi function's argument (fd._FD_XMAX) set to 60. For the second set, our script finds the mean squared velocity at each energy in bins of 0.005 meV, on up to eight randomly shifted k-meshes.", "BoltzTraP2 interpolated the bands from 1,218 k-points that symmetry leaves distinct, and misses further points near the edges by about 1 meV. The crystal's lattice planes lie up to 10.8 Å apart, so each k-point near a band edge was put on a line of 12 across the zone, at right angles to those planes. As a check, the sums were repeated with lines of half as many, and with a Fourier series that is smoother from one line to the next, each time with other random shifts. That changes the given tables of Seebeck coefficients and conductivities by 2% or less, with a coefficient's size taken as at least 86 μV/K and at most 500.", "The remaining notes are on the crystal's structure and ground state.", "The crystal's relaxation moved far from the starting structure.", "Another structure of this formula, one from Alexandria in space group Pnma, lies 88 meV per atom below the crystal.", "In r²SCAN+rVV10, a gap as narrow as this crystal's is often half the real one, or less."]}, "run_times": {"this_property": ["r²SCAN single point, 2 runs (10 atoms): 12 s (40 k-points) and 17 s (144 k-points) on 4 vCPUs (AMD EPYC).", "r²SCAN single point with band energies (10 atoms, 100 k-points, bands at 155 k-points): 12 s on 16 vCPUs (AMD EPYC).", "r²SCAN single point with band energies, 2 runs (10 atoms, 100 k-points): 15 s (bands at 15 k-points) and 20 s (bands at 45 k-points) on 4 vCPUs (AMD EPYC).", "r²SCAN+SOC single point with band energies, 4 runs (10 atoms, 80 k-points): from 17 s (bands at 45 k-points) to 66 s (bands at 229 k-points) on 16 vCPUs, summing to 2.8 min.", "r²SCAN+SOC single point with band energies, 3 runs (10 atoms, 80 k-points): from 75 s (bands at 240 k-points) to 2.5 min (bands at 239 k-points) on 16 vCPUs (Intel Xeon), summing to 5.7 min.", "BoltzTraP2, band interpolation and Boltzmann transport, 3 runs (10 atoms, 8 bands): from 17 s (1,218 irreducible k-points) to 19 s (1,029 irreducible k-points) on 4 vCPUs (Intel Xeon), summing to 54 s.", "BoltzTraP2, band interpolation and search for valleys (10 atoms, 8 bands, 505 irreducible k-points): 3 s on 4 vCPUs (Intel Xeon).", "Together these used 2.4 vCPU-hours."]}}